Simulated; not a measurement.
{"material": "amorphous Ta₂Ti₂O₉ on 4H-SiC", "family": "amorphous insulators on GaN and silicon carbide", "design": {"channel": "4H-SiC", "host": "Ti", "guest": "Ta", "share": 0.5, "nitrogen": 0}, "what": "one cell of amorphous Ta₂Ti₂O₉", "formula": "Ta16Ti16O72", "method": "Quenched from the melt with the learned potential PET-MAD, which also gave the vibrations, and relaxed with its cell in r²SCAN (our DFT code). The gap with vibrations is from one snapshot, so its difference from the gap at rest is noisy. A gap is at Γ. It passes over one filled level for every 20 anions, and up to as many empty ones that are spread over fewer than ten atoms. The optical permittivity is from r²SCAN in VASP.", "check_against_measurements": {"summary": "Barriers for holes were compared with 18 photoemission values from three groups, mostly of simple oxides on GaN. A change of insulator within one group's values was 0.63 eV off, against 1.03 eV for predicting no change, but among the metal oxides alone it was hardly better than predicting no change. Barriers for electrons failed the same check (1.6 eV off, no better than no change), and oxynitrides, the interface's own dipole and the other properties are unchecked.", "properties": {"barrier for holes": {"bar": "missed, with an error in a change of 0.63 eV, where 0.5 was allowed and predicting no change gives 1.03", "least_change_taken_as_resolved": "0.65 eV"}}, "failed": {"barrier for electrons": "an error in a change of 1.63 eV, against a bar of 0.50 and 1.60 for predicting no change"}}, "known_limit": "Against 12 measured cases on GaN and SiC, ten of this method's conduction edges were within about 0.8 eV, as often high as low. MgO's was about 3 eV too low, and that of an oxide of Al and Ti 1.5 eV too high. So a change in the barrier for electrons between insulators was no better than predicting none.", "caveats": ["By our own rule, a cell is partly crystallised if its cations' strongest Bragg peak is over half a perfect crystal's. Glassy ones have 0.15 to 0.4 of it, and some lie between.", "The hybrid's gaps of these glasses can miss those of real films by about 2 eV either way. Silica's is 9.9 eV against a measured 8.9 (Afanas'ev and Stesmans, 2000), and MgO's barriers on GaN are 2.3 eV for holes and 0.1 for electrons, against a measured 1.2 and 2.8 (Supardan and colleagues, 2019)."], "quench_ps": 14.1, "partly_crystallised": false, "density_g_cm3": 5.199, "optical_permittivity_zz": 4.329, "gap_ev": {"r2scan": 3.571, "hse06": 4.776, "dielectric_dependent_pbe0": 5.361, "dielectric_dependent_pbe0_with_vibrations": 5.239}, "cations": {"Ta": {"anions_around": 5.5, "median_bond_angstrom": 1.934}, "Ti": {"anions_around": 5.375, "median_bond_angstrom": 1.916}}, "largest_force_left_ev_angstrom": 0.056, "structure_from_learned_potential": {"lattice_angstrom": [[11.557, 0.0, 0.0], [0.0, 11.557, 0.0], [0.0, 0.0, 11.557]], "sites_fractional": [["O", 0.7585, 0.588, 0.4135], ["Ta", 0.433, 0.5365, 0.5806], ["Ti", 0.4997, 0.2985, 0.0071], ["Ta", 0.9701, 0.9426, 0.2516], ["O", 0.5176, 0.4629, 0.9687], ["O", 0.0858, 0.7991, 0.7062], ["O", 0.977, 0.7608, 0.2993], ["Ta", 0.8214, 0.2207, 0.2555], ["Ta", 0.8477, 0.2856, 0.644], ["O", 0.3037, 0.7989, 0.7411], ["O", 0.4804, 0.7326, 0.2979], ["O", 0.5536, 0.4775, 0.6712], ["Ta", 0.2283, 0.9373, 0.0703], ["Ti", 0.5197, 0.8332, 0.5173], ["O", 0.6693, 0.57, 0.8734], ["O", 0.881, 0.3011, 0.1216], ["O", 0.8653, 0.3922, 0.5299], ["O", 0.6807, 0.1516, 0.2278], ["Ti", 0.8402, 0.7393, 0.4307], ["O", 0.0902, 0.8961, 0.1429], ["Ti", 0.2423, 0.944, 0.7514], ["Ta", 0.6169, 0.4263, 0.8197], ["O", 0.1612, 0.6296, 0.5677], ["O", 0.656, 0.0588, 0.7849], ["O", 0.9978, 0.6638, 0.0268], ["O", 0.7647, 0.6665, 0.0554], ["O", 0.2327, 0.9749, 0.5885], ["O", 0.5626, 0.7274, 0.0508], ["O", 0.4402, 0.698, 0.5481], ["Ta", 0.3839, 0.2475, 0.5096], ["O", 0.234, 0.0956, 0.0616], ["O", 0.1932, 0.8163, 0.4213], ["Ti", 0.8181, 0.0404, 0.4823], ["O", 0.8659, 0.172, 0.824], ["O", 0.4207, 0.9189, 0.416], ["O", 0.5817, 0.9341, 0.1883], ["O", 0.357, 0.0499, 0.7868], ["Ta", 0.9552, 0.8902, 0.6857], ["O", 0.8712, 0.7951, 0.5792], ["O", 0.8539, 0.9164, 0.3788], ["O", 0.501, 0.1597, 0.5824], ["O", 0.8596, 0.8589, 0.1343], ["Ti", 0.8889, 0.4737, 0.3837], ["O", 0.1857, 0.5928, 0.3311], ["O", 0.1599, 0.4002, 0.9509], ["O", 0.0848, 0.0029, 0.3598], ["Ta", 0.235, 0.9763, 0.4241], ["O", 0.8597, 0.9134, 0.8136], ["O", 0.7529, 0.1616, 0.5985], ["Ta", 0.2047, 0.6691, 0.7172], ["O", 0.7586, 0.3734, 0.7473], ["O", 0.523, 0.5229, 0.4178], ["Ti", 0.6438, 0.067, 0.0941], ["O", 0.1607, 0.2951, 0.1688], ["O", 0.1931, 0.1996, 0.8377], ["O", 0.1214, 0.5989, 0.8362], ["O", 0.936, 0.0158, 0.5841], ["O", 0.7285, 0.7401, 0.2547], ["O", 0.9297, 0.4279, 0.928], ["Ta", 0.9054, 0.6877, 0.1526], ["O", 0.3471, 0.2714, 0.9716], ["O", 0.2961, 0.9716, 0.2556], ["O", 0.7874, 0.365, 0.3209], ["O", 0.2064, 0.9083, 0.9166], ["O", 0.6677, 0.9879, 0.5008], ["Ti", 0.4804, 0.4095, 0.2856], ["Ti", 0.3579, 0.2063, 0.8032], ["Ti", 0.7697, 0.0303, 0.8778], ["Ti", 0.1104, 0.6826, 0.4245], ["O", 0.6944, 0.3341, 0.9559], ["O", 0.0727, 0.0139, 0.7601], ["Ta", 0.1622, 0.4452, 0.2507], ["O", 0.5144, 0.3253, 0.1569], ["O", 0.9194, 0.0847, 0.2008], ["Ta", 0.8529, 0.2871, 0.9639], ["O", 0.894, 0.5509, 0.2322], ["Ta", 0.1788, 0.2507, 0.0148], ["O", 0.9558, 0.625, 0.4565], ["O", 0.4879, 0.2906, 0.3874], ["O", 0.533, 0.1356, 0.0228], ["Ta", 0.6174, 0.6352, 0.3359], ["O", 0.8693, 0.1629, 0.4024], ["O", 0.5081, 0.2906, 0.8245], ["Ti", 0.0443, 0.1625, 0.7997], ["O", 0.1166, 0.5186, 0.121], ["O", 0.333, 0.5625, 0.7078], ["O", 0.7733, 0.1277, 0.0129], ["O", 0.6895, 0.9346, 0.9948], ["O", 0.5242, 0.9164, 0.6472], ["O", 0.0061, 0.2564, 0.677], ["Ti", 0.6039, 0.0544, 0.631], ["O", 0.6506, 0.761, 0.4624], ["O", 0.3475, 0.4159, 0.5139], ["O", 0.596, 0.5379, 0.2003], ["Ti", 0.6172, 0.5865, 0.029], ["Ti", 0.0595, 0.5214, 0.9615], ["Ta", 0.4373, 0.8777, 0.244], ["O", 0.3224, 0.2629, 0.6668], ["O", 0.0344, 0.4105, 0.3491], ["O", 0.3633, 0.8428, 0.1012], ["O", 0.3303, 0.431, 0.2632], ["O", 0.0222, 0.2041, 0.9648], ["O", 0.2845, 0.1467, 0.4363], ["Ti", 0.694, 0.8114, 0.1027]]}, "structure_after_r2scan": {"lattice_angstrom": [[11.362, -0.394, -0.153], [-0.394, 11.625, -0.005], [-0.153, -0.005, 11.654]], "sites_fractional": [["O", 0.7476, 0.5832, 0.4056], ["Ta", 0.4291, 0.5368, 0.5775], ["Ti", 0.5127, 0.2927, 0.0105], ["Ta", 0.9715, 0.9509, 0.2578], ["O", 0.5227, 0.4563, 0.9638], ["O", 0.087, 0.8078, 0.7292], ["O", 0.9751, 0.765, 0.3073], ["Ta", 0.8552, 0.244, 0.2675], ["Ta", 0.846, 0.2891, 0.6414], ["O", 0.3103, 0.8008, 0.7556], ["O", 0.4752, 0.7355, 0.2964], ["O", 0.5463, 0.4817, 0.675], ["Ta", 0.2274, 0.9431, 0.0797], ["Ti", 0.5306, 0.8378, 0.5136], ["O", 0.6775, 0.5717, 0.8741], ["O", 0.8873, 0.304, 0.115], ["O", 0.8618, 0.3946, 0.526], ["O", 0.7137, 0.1553, 0.221], ["Ti", 0.8358, 0.7394, 0.4292], ["O", 0.0879, 0.8976, 0.1483], ["Ti", 0.235, 0.9362, 0.7657], ["Ta", 0.6212, 0.4273, 0.8167], ["O", 0.1457, 0.6641, 0.5703], ["O", 0.6473, 0.0563, 0.7869], ["O", 0.009, 0.6629, 0.0375], ["O", 0.767, 0.6692, 0.0588], ["O", 0.2322, 0.9506, 0.5854], ["O", 0.5625, 0.7226, 0.0429], ["O", 0.4485, 0.6974, 0.543], ["Ta", 0.3831, 0.2447, 0.5106], ["O", 0.2269, 0.0996, 0.0595], ["O", 0.2118, 0.8032, 0.3871], ["Ti", 0.8157, 0.0408, 0.4816], ["O", 0.8623, 0.1758, 0.8143], ["O", 0.4271, 0.9187, 0.4146], ["O", 0.5888, 0.9328, 0.1875], ["O", 0.3496, 0.0532, 0.7875], ["Ta", 0.9565, 0.8938, 0.6901], ["O", 0.8825, 0.7943, 0.5745], ["O", 0.8503, 0.9223, 0.3773], ["O", 0.5, 0.1592, 0.5838], ["O", 0.8632, 0.8621, 0.1363], ["Ti", 0.8698, 0.4792, 0.3818], ["O", 0.1611, 0.5572, 0.3616], ["O", 0.1749, 0.4103, 0.9626], ["O", 0.0927, 0.9887, 0.3707], ["Ta", 0.2471, 0.9625, 0.4299], ["O", 0.8519, 0.912, 0.8074], ["O", 0.7474, 0.1599, 0.5981], ["Ta", 0.2038, 0.6755, 0.7202], ["O", 0.7582, 0.3751, 0.7417], ["O", 0.5127, 0.5241, 0.4144], ["Ti", 0.6582, 0.069, 0.0991], ["O", 0.1516, 0.2865, 0.1648], ["O", 0.1917, 0.2143, 0.835], ["O", 0.126, 0.6015, 0.8414], ["O", 0.928, 0.0184, 0.59], ["O", 0.7271, 0.7419, 0.2547], ["O", 0.94, 0.4301, 0.9236], ["Ta", 0.9114, 0.6921, 0.1543], ["O", 0.3551, 0.2665, 0.97], ["O", 0.3105, 0.9834, 0.2474], ["O", 0.7665, 0.3659, 0.3161], ["O", 0.2056, 0.9104, 0.9235], ["O", 0.6595, 0.9814, 0.503], ["Ti", 0.4732, 0.4051, 0.286], ["Ti", 0.3566, 0.2088, 0.8008], ["Ti", 0.7663, 0.0263, 0.875], ["Ti", 0.1055, 0.6815, 0.4185], ["O", 0.6969, 0.3322, 0.9531], ["O", 0.0764, 0.0211, 0.7564], ["Ta", 0.1472, 0.4271, 0.255], ["O", 0.5096, 0.3249, 0.1573], ["O", 0.9417, 0.0973, 0.2162], ["Ta", 0.8567, 0.2863, 0.9598], ["O", 0.8948, 0.5557, 0.2326], ["Ta", 0.1848, 0.2555, 0.0116], ["O", 0.9472, 0.6211, 0.4539], ["O", 0.4879, 0.2921, 0.3897], ["O", 0.5439, 0.1346, 0.0293], ["Ta", 0.6048, 0.6394, 0.3304], ["O", 0.8727, 0.1708, 0.4148], ["O", 0.51, 0.2879, 0.82], ["Ti", 0.0404, 0.1688, 0.7924], ["O", 0.1182, 0.5141, 0.1332], ["O", 0.3195, 0.566, 0.6921], ["O", 0.7851, 0.1254, 0.0054], ["O", 0.6924, 0.9331, 0.9958], ["O", 0.5168, 0.913, 0.6451], ["O", 0.0072, 0.266, 0.6733], ["Ti", 0.5991, 0.055, 0.6317], ["O", 0.6608, 0.7589, 0.4601], ["O", 0.3425, 0.4093, 0.5118], ["O", 0.5839, 0.5411, 0.198], ["Ti", 0.6174, 0.5857, 0.0251], ["Ti", 0.0703, 0.5238, 0.9688], ["Ta", 0.4373, 0.8807, 0.2407], ["O", 0.3195, 0.2583, 0.6623], ["O", 0.9955, 0.369, 0.3219], ["O", 0.356, 0.8386, 0.1029], ["O", 0.3194, 0.4211, 0.2682], ["O", 0.0226, 0.2095, 0.9557], ["O", 0.285, 0.1361, 0.4366], ["Ti", 0.6958, 0.813, 0.104]]}, "run_times": ["r²SCAN and HSE06 on the channel's crystal in our DFT code (8 atoms): 8 s on 16 vCPUs (Intel Xeon).", "melt, quench and vibrations of the glass with PET-MAD, 6 runs (104 atoms): 1,567 to 2,513 s each on 4 vCPUs (AMD EPYC).", "r²SCAN relaxation of the glass in our DFT code, 6 runs (104 atoms): 155 to 322 s each on 16 vCPUs (AMD EPYC, Intel Xeon).", "levels of the glass in our DFT code, once with HSE06 and twice with dielectric-dependent PBE0, 6 runs (104 atoms): 269 to 443 s each on 16 vCPUs (AMD EPYC, Intel Xeon).", "melt and quench of the insulator on the channel with PET-MAD, 10 runs (271 atoms): 1,381 to 6,287 s each on 16 vCPUs (AMD EPYC).", "r²SCAN relaxation of the stack in our DFT code, 10 runs (367 atoms): 197 to 466 s each on 16 vCPUs (AMD EPYC, Intel Xeon)."]}